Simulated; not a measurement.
{"formula": "KMgCl3", "space_group": "Pnma", "property": "refractive index and optical absorption", "method": {"name": "r²SCAN by independent particles, moved to HSE06's gap, without excitons, local fields, phonons or spin–orbit coupling", "program": "dft", "known_error": "In our tests on 54 crystals with direct gaps over 1.2 eV, it missed the refractive index measured below the gap by 3% on average, while Abbe numbers were about a quarter too high, and absorption near the edge was often only half the measured."}, "notes": ["The onsets rest on HSE06's gap, which is too narrow in such halides, and leave out excitons, which lower a real edge and so take back part of that error. In our tests on five, that gap lay from 1.5 eV under the measured edge of absorption to 0.3 above it.", "The remaining notes are on the crystal's structure and ground state.", "The gap of a halide in r²SCAN is typically 25 to 35% too narrow, by our tests."], "values": {"refractive_index_at_long_wavelengths": 1.67, "electronic_permittivity": 2.78, "refractive_index_at_589_nm": 1.69, "birefringence_at_long_wavelengths": 0.001, "birefringence_at_589_nm": 0.001, "abbe_number": 50, "onset_of_direct_absorption_at_1_per_μm_eV": 6.39, "onset_above_band_gap_eV": 0.25, "onset_of_direct_absorption_at_10_per_μm_eV": 7.25, "direct_absorption_at_589_nm_per_μm": 0, "efficiency_of_an_ideal_solar_cell_0.5_μm_thick_by_direct_absorption_percent": 0.0}, "structure": {"cell": {"a": 7.016, "b": 9.9, "c": 6.936}, "sites": [["K", "4c", 0.0436, 0.25, 0.4894], ["Mg", "4a", 0, 0, 0], ["Cl", "4c", 0.4944, 0.25, 0.5588], ["Cl", "8d", 0.2114, 0.5299, 0.7109]], "relaxed_in": "r²SCAN", "starting_structure": "a calculated one from the Materials Project"}, "ground_state": {"method": "r²SCAN", "program": "dft", "energy_above_hull_meV_per_atom": 9, "magnetic_order": "none"}, "notes_on_the_results": {"notes": ["Every transition is moved up by 0.54 eV, which makes the least direct gap 6.13 eV, as in HSE06. That is also its band gap.", "The transition across r²SCAN's least direct gap, at Γ, is forbidden or nearly so: its Kane energy 2|p|²/m is under 0.01 eV. The first transition at that point whose mean Kane energy is 1 eV or more lies 0.25 eV higher.", "The polarisations' onsets lie close together: their spread, from where one reaches 1 per μm to where all do, is 0.03 eV.", "Up to 13 eV, the mean ε₂, smoothed, has a peak of 6.6 at 9.9 eV.", "The remaining notes are on the crystal's structure and ground state.", "The crystal lies 9 meV per atom above another structure of this formula, one from Alexandria in space group Pnma too but with its atoms arranged differently."]}, "run_times": {"this_property": ["HSE06 single point with band energies (20 atoms, 18 k-points, bands at 8 k-points): 39 s on 16 vCPUs (AMD EPYC).", "r²SCAN single point with independent-particle optics, 2 runs (20 atoms, 36 k-points): 21 s (1 k-point for the optics, 57 empty bands) and 6.7 min (96 empty bands) on 4 vCPUs (AMD EPYC).", "Together these used 38 vCPU-minutes."]}}